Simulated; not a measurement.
{"formula": "Y3MgFe8", "space_group": "R3m", "property": "relaxed structure and formation energy", "method": {"name": "r²SCAN", "program": "dft", "known_error": "On magnetic metals in our tests, it missed measured formation enthalpies by 0.08 eV per atom and volumes by 2% on average. Its competing phases and elements may have used any of our builds. Put on one zero, their energies agreed within 0.13 meV per atom in nine of ten, but about one magnetic run in fifty ended in another state."}, "notes": ["A learned potential took the relaxation's first steps, and DFT finished it. No distortion of lower symmetry was looked for, except any that an order of spins or orbitals brings, so the crystal may be unstable against one.", "The hull is built from a list of measured and predicted phases of these elements, in the same method. Most of those were relaxed by a learned potential and then loosely by DFT, which in a few left the potential's cell as it was.", "In our tests the cohesive energies of 22 transition metals missed by 0.4 eV per atom on average, and a compound carries its elements' errors in proportion.", "The states at the Fermi level are averaged over about 0.1 eV.", "A label such as Y1 counts that element's sites, in the structure's order.", "The formation energy is relative to hcp Y (ferromagnetic in r²SCAN, unlike the real metal; the moments lower that metal by about 40 meV per Y atom), hcp Mg and ferromagnetic bcc Fe.", "Our list of phases has no other structure of this formula, so none was compared.", "r²SCAN puts the magnetic metals Cr, Fe and Co too low in energy beside many of their compounds, so one that has been made can seem unstable, most of all where that element is among its competing phases. In our tests, the formation energies of CoSb, Co₂P, Zr₂Co, HfCo₂, FeGe, FeSi and Cr₃Si lay about 0.1 to 0.2 eV per atom above measured ones, but those of Pt's alloys with Cr or Fe (CrPt₃, FePt, FePt₃ and Fe₃Pt) lay about as far below.", "r²SCAN can give a metal moments that are too large, or that the real one lacks, and can choose the wrong order."], "structure": {"cell": {"a": 5.16, "c": 25.255}, "sites": [["Y", "3a", 0, 0, 0], ["Y", "3a", 0, 0, 0.1264], ["Y", "3a", 0, 0, 0.5049], ["Mg", "3a", 0, 0, 0.6284], ["Fe", "3a", 0, 0, 0.3155], ["Fe", "3a", 0, 0, 0.8147], ["Fe", "9b", 0.1654, 0.8346, 0.3972], ["Fe", "9b", 0.1665, 0.8335, 0.899]], "relaxed_in": "r²SCAN", "before_relaxation": {"source": "a calculated one from the Alexandria database", "space_group": "R3m", "cell": {"a": 5.095, "c": 24.971}, "sites": [["Y", "3a", 0, 0, 0], ["Y", "3a", 0, 0, 0.1269], ["Y", "3a", 0, 0, 0.5056], ["Mg", "3a", 0, 0, 0.6286], ["Fe", "3a", 0, 0, 0.3154], ["Fe", "3a", 0, 0, 0.8147], ["Fe", "9b", 0.1672, 0.8328, 0.3971], ["Fe", "9b", 0.1671, 0.8329, 0.8995]]}}, "values": {"formation_energy_eV_per_atom": 0.056, "energy_above_hull_meV_per_atom": 89, "cohesive_energy_eV_per_atom": 4.23, "band_gap_eV": 0.0, "states_at_fermi_level_per_eV_per_atom": 0.64, "unenhanced_sommerfeld_coefficient_mJ_per_K2_per_mol_of_atoms": 1.51, "density_g_per_cm3": 6.31, "volume_Å3_per_atom": 16.18, "magnetic_order": "ferrimagnetic", "kind_of_order_is_decided_in_this_method": true, "net_moment_μB_per_formula_unit": 16.54, "dimensions_of_bonding": 3, "is_polar": true, "nearest_neighbours_Å": {"Fe–Fe": 2.54, "Y–Fe": 2.95, "Mg–Fe": 2.98}, "neighbours": {"Y1": "12 Fe (3 at 2.95, 3 at 3.01 and 6 at 3.04 Å), 3 Mg at 3.13 Å and 1 Y at 3.19 Å", "Y2": "12 Fe (9 at 3.03 and 3 at 3.06 Å) and 4 Y at 3.19 Å", "Y3": "12 Fe (6 at 3.00, 3 at 3.04 and 3 at 3.10 Å), 1 Mg at 3.12 Å and 3 Y at 3.19 Å", "Mg": "12 Fe (3 at 2.98, 3 at 3.02 and 6 at 3.03 Å) and 4 Y (1 at 3.12 and 3 at 3.13 Å)", "Fe1": "6 Fe (3 at 2.54 and 3 at 2.58 Å), 3 Y at 3.01 Å and 3 Mg at 3.02 Å [icosahedron]", "Fe2": "6 Fe at 2.60 Å and 6 Y (3 at 3.03 and 3 at 3.04 Å) [icosahedron]", "Fe3": "6 Fe (1 at 2.54, 2 at 2.56 and 3 at 2.60 Å), 1 Mg at 2.98 Å and 5 Y (2 at 3.03, 2 at 3.04 and 1 at 3.10 Å) [icosahedron]", "Fe4": "6 Fe (5 at 2.58 and 1 at 2.60 Å), 4 Y (1 at 2.95, 2 at 3.00 and 1 at 3.06 Å) and 2 Mg at 3.03 Å [icosahedron]"}, "lowest_mixture_of_other_formulas": [{"formula": "Y6Fe23", "space_group": "Fm-3m", "share_of_atoms": 0.806, "formation_energy_eV_per_atom": -0.017, "structure_is_from": "the Materials Project"}, {"formula": "YMg", "space_group": "Pm-3m", "share_of_atoms": 0.167, "formation_energy_eV_per_atom": -0.112, "structure_is_from": "the Materials Project"}, {"formula": "Fe", "share_of_atoms": 0.028}], "energy_above_that_mixture_meV_per_atom": 89}, "run_times": {"relaxation_and_ground_state": ["The learned potential PET-OMat, first guess at the structure, which DFT may not use (12 atoms): 10 s on 4 vCPUs (AMD EPYC).", "r²SCAN single point, 2 runs (12 atoms, spin-polarised): 43 s (64 k-points) and 73 s (256 k-points, light settings) on 4 vCPUs (AMD EPYC).", "r²SCAN relaxation, 7 runs (spin-polarised): from 22 s (12 atoms, 196 k-points, 5 steps) to 70 s (24 atoms, 256 k-points, 4 steps) on 16 vCPUs (AMD EPYC), summing to 4.7 min.", "r²SCAN single point, 9 runs (12 atoms, 256 k-points, light settings): from 18 s to 47 s (spin-polarised) on 4 vCPUs (AMD EPYC), summing to 4.8 min.", "r²SCAN single point, 16 runs (spin-polarised): from 16 s to 52 s (both of those: 24 atoms, 128 k-points, light settings) on 16 vCPUs (AMD EPYC), summing to 7.8 min.", "r²SCAN single point with band energies (12 atoms, 512 k-points, bands at 150 k-points, spin-polarised): 40 s on 16 vCPUs (AMD EPYC).", "Together these used 4.0 vCPU-hours."]}}